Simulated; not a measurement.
{"formula": "In3AlP4", "space_group": "P-43m", "property": "point defect", "of": {"defect": "Mg on Al's site"}, "method": {"name": "HSE06 supercell at one k-point, with the atoms held where r²SCAN left them after a search in PBEsol, and corrected for its size", "program": "VASP 6.6.1, with our DFT code for the band gap and the permittivities, and pydefect 0.10.1 for the correction", "known_error": "Only two deep acceptors' levels were checked, which were 0.06 and 0.13 eV deeper than measured."}, "notes": ["Charges from +1 to −1 were calculated, in a supercell of 48 atoms whose images lie 10.0 Å apart. There, at one mean-value k-point, away from Γ, VASP relaxed seven defect structures with PBEsol, and then, with r²SCAN, the best at each charge that the defect held. A relaxation stops, often at its first step in the second functional, once it is predicted to gain under 4 meV more in the first or 8 meV in the second, and that gain is counted. One that runs out of steps may have up to 50 meV left. The size correction (after Kumagai and Oba) uses a static permittivity of 11.7.", "Only the nearest neighbours are listed, so longer bonds may be left out.", "A shallow level's depth isn't the hybrid's own, since the model takes its mass and permittivity from the study in r²SCAN.", "The remaining notes are on the crystal's structure and ground state.", "The gap in r²SCAN is typically 20 to 30% too narrow, by our tests."], "caution": "Some of these results are doubtful; see the notes after them.", "values": {"host_band_gap_eV": 2.0, "stable_charges": [0, -1], "transition_levels": [{"charges": "0/-1", "above_valence_band_eV": 0.08, "below_conduction_band_eV": 1.92, "kind": "shallow acceptor"}]}, "structure": {"cell": {"a": 5.793}, "sites": [["In", "3c", 0, 0.5, 0.5], ["Al", "1a", 0, 0, 0], ["P", "4e", 0.2386, 0.2386, 0.2386]], "relaxed_in": "r²SCAN", "starting_structure": "a calculated one from the Alexandria database"}, "ground_state": {"method": "r²SCAN", "program": "our DFT code", "energy_above_hull_meV_per_atom": 9, "magnetic_order": "none"}, "notes_on_the_results": {"notes": ["VASP then ran HSE06 on two of the defect's structures and on the perfect cell, with the atoms held. Those are the states that were stable in r²SCAN or might become so, and the hybrid hasn't tested any other charge. The valence-band top is the perfect cell's highest level, moved by r²SCAN's step from its k-point to the true top, and the gap of 2.0 eV is HSE06's by our DFT code.", "As the Fermi level rises through the gap, the defect's charge goes from 0 to −1. (0/−1) is shallow: no deeper state of its hole was found, and a hydrogen-like model with a calculated band mass of 0.82 free-electron masses binds it by roughly 0.081 eV. No positive state was found to be stable in the gap.", "Counting from the valence-band top, the study from r²SCAN's energies, in the same gap, has (0/−1) shallow, about 0.081 eV from the valence-band top by a hydrogen-like model.", "At a charge of −1, it has 4 P at 2.51 Å, where Al had 4 P at 2.39 Å.", "In HSE06 some of the charge is in a band at a charge of 0, so that state is left out.", "These further numbers aren't settled. A state at a charge of 0 isn't counted, since some of the charge is in a band. If it is counted, then by HSE06's own states, at 0 and −1, (0/−1) lies 0.11 eV inside the valence band. The energy of so spread a hole depends on the cell. At its one k-point, the perfect crystal's highest filled level lies 0.44 eV below the valence-band top, and the hole gains up to 0.11 eV by exchange with itself."]}, "run_times": {"this_property": ["Our DFT code, r²SCAN single point (8 atoms, 54 k-points): 5 s on 4 vCPUs (AMD EPYC).", "Our DFT code, HSE06 single point with band energies (8 atoms, 54 k-points, bands at 1 k-point): 16 s on 16 vCPUs (AMD EPYC).", "Our DFT code, r²SCAN single point with band energies (8 atoms, 5×5×5 k-mesh, bands at 4 k-points): 6 s on 4 vCPUs (AMD EPYC).", "Our DFT code, r²SCAN DFPT Γ-point phonons, permittivity and Born charges with their ground state (8 atoms, 5×5×5 k-mesh, further k-points of its own for the field's response): 20 s on 16 vCPUs (AMD EPYC).", "pydefect, finite-size charge corrections, 7 runs: 2 to 3 s each on 4 vCPUs, summing to 18 s.", "Its runs, timed or not, include those on the perfect crystal, and the semilocal search for the defect's structures."]}}